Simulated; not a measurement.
{"formula": "AgGaSe2", "space_group": "I-42d", "property": "the elastic constants, and the bulk, shear and Young's moduli", "method": {"name": "small strains, starting from the crystal as relaxed in OFR2", "program": "VASP 6.6.1", "run_in": "OFR2", "as_run": ["VASP strained the relaxed crystal, in OFR2."], "in_general": "The cell is strained slightly along each independent direction, its atoms are relaxed, and the elastic constants are read from the stresses, in the ground state's own method and magnetic order. The moduli are Hill's means for a dense polycrystal at 0 K. They say how a perfect crystal gives at first, and nothing of when it yields or breaks. Our DFT code, VASP or ABINIT gives the forces and stresses, and our own scripts fit the constants to them. Outside our DFT code they also relax the atoms, and they correct VASP's stress for its cutoff."}, "notes": ["VASP strained the relaxed crystal, in OFR2."], "values": {"bulk_modulus_in_GPa": 61, "shear_modulus_in_GPa": 17, "Young's_modulus_in_GPa": 46}, "structure": {"cell": {"a": 5.932, "c": 11.044}, "sites": [["Ag", "4a", 0, 0, 0], ["Ga", "4b", 0, 0, 0.5], ["Se", "8d", 0.2779, 0.25, 0.125]], "relaxed_in": "OFR2", "starting_structure": "a measured one from the Crystallography Open Database"}, "notes_on_the_results": {"notes": ["Elastic constants in GPa (atoms relaxed under strains of about 1%, x along a and y in the plane of a and b): C₁₁ = 78.6, C₁₂ = 53.8, C₁₃ = 53.2, C₃₃ = 70.8, C₄₄ = 19.0, C₆₆ = 27.5.", "A polycrystal, by Hill's mean: bulk modulus 60.8 GPa, shear modulus 16.6 GPa, Young's modulus 45.7 GPa, Poisson's ratio 0.37."]}, "run_times": {"this_calculation": ["The learned potential PET-OMat, finite-difference Hessian to precondition DFT's relaxation, 5 runs (8 atoms): 9 to 11 s each on 4 vCPUs (AMD EPYC), summing to 48 s.", "VASP, OFR2 relaxation in a fixed cell for the elastic constants, 5 runs (8 atoms, 12×12×12 k-mesh): from 5.1 min (2 steps) to 96 min (4 steps) on 32 vCPUs, summing to 2.7 h.", "VASP, OFR2 single point for the elastic constants (8 atoms, 12×12×12 k-mesh): 4.3 min on 16 vCPUs (Intel Xeon).", "Together these used 89 vCPU-hours."]}}